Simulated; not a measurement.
{"formula": "CaB4O6F2", "space_group": "P-1", "property": "Bader charges", "method": {"name": "r²SCAN, with Bader's analysis of the density", "program": "our DFT code", "known_error": "In our tests on over 100 crystals, our DFT code's and VASP's mean charges of an element differed by 0.01 e in the median, and by about 0.3 e at most, in perchlorates, where our DFT code's match a calculation with all the electrons."}, "notes": ["A Bader charge is not an oxidation state: in a salt it's usually smaller, and in an alloy it also counts how the atoms share the space.", "Our own script averages the atoms' charges, and gives any maximum of the density on a bond between two like atoms of a non-metal or metalloid to those atoms.", "The remaining notes are on the crystal's structure and ground state.", "The gap in r²SCAN is typically 20 to 30% too narrow, by our tests."], "values": {"mean_charges_e": {"Ca": 1.71, "B": 2.45, "O": -1.63, "F": -0.86}, "mean_basin_volumes_Å3": {"Ca": 12.1, "B": 1.4, "O": 15.9, "F": 15.8}}, "structure": {"cell": {"a": 6.465, "b": 6.485, "c": 8.766, "alpha": 98.56, "beta": 98.55, "gamma": 119.53}, "sites": [["Ca", "2i", 0.1298, 0.3847, 0.2566], ["B", "2i", 0.0101, 0.2506, 0.8174], ["B", "2i", 0.2738, 0.1205, 0.7223], ["B", "2i", 0.3367, 0.5108, 0.693], ["B", "2i", 0.4488, 0.0407, 0.2638], ["O", "2i", 0.0532, 0.0578, 0.7538], ["O", "2i", 0.1633, 0.4803, 0.7841], ["O", "2i", 0.2439, 0.8158, 0.2371], ["O", "2i", 0.3231, 0.9363, 0.7118], ["O", "2i", 0.4278, 0.3442, 0.7022], ["O", "2i", 0.4425, 0.2471, 0.266], ["F", "2i", 0.0607, 0.2832, 0.9904], ["F", "2i", 0.2138, 0.4548, 0.5237]], "relaxed_in": "r²SCAN", "starting_structure": "a calculated one from the Open Quantum Materials Database"}, "ground_state": {"method": "r²SCAN", "program": "our DFT code", "energy_above_hull_meV_per_atom": 1, "magnetic_order": "none"}, "notes_on_the_results": {"notes": ["The basins leave out 5% of the cell, where the density is under 0.001 electrons per bohr³."]}, "run_times": {"this_property": ["Our DFT code, r²SCAN single point with Bader charges (26 atoms, 144 k-points): 20 s on 16 vCPUs (AMD EPYC)."]}}